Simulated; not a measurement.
{"formula": "V5Ru4Pt", "space_group": "P4/mmm", "property": "Mössbauer parameters", "of": {"nucleus": "99Ru"}, "method": {"name": "r²SCAN", "program": "dft", "known_error": "In our tests its isomer shifts missed 11 measured ones by 0.06 mm/s on average, of a range of 1.9."}, "notes": ["The parameters are for atoms at rest. Velocities are for the γ ray of 89.4 keV. The coupling is eQVzz, for the excited level's tabulated quadrupole moment Q of +231 mb (Stone, IAEA, INDC(NDS)-0833, 2021). A site's number counts its element's sites in the structure's order.", "The hyperfine field rests on the calculated magnetic order, leaves out its orbital and dipolar parts, which can be as large, and isn't given as a value. In our tests on two oxides, with parallel spins, it was 0.9 and 2.9 times the measured one.", "The isomer shift is against Ru metal, from the density at the nucleus by a straight line that is fitted to the measured shifts of 11 sites. Four of those are complex ions, which we calculated in salts of our own choice. We haven't compared this nucleus's calculated couplings with measured ones.", "Spin–orbit coupling is left out, which can move the gradients at and beside Pt. In our tests it moved some heavy elements' by next to nothing, and Bi's in Bi₂Se₃ by over half.", "The gradients are those of the magnetic state, whose order, uneven filling of the orbitals or slight distortion can give a site a gradient or an asymmetry that the structure's symmetry forbids.", "The remaining notes are on the crystal's structure and ground state.", "r²SCAN can give a metal moments that are too large, or that the real one lacks, and can choose the wrong order."], "caution": "The crystal's structure or ground state is in some doubt; see the notes after the results.", "values": {"sites": {"Ru1": {"isomer_shift_mm_per_s": 0.11, "quadrupole_coupling_mm_per_s": 0.36, "Vzz_1e21_V_per_m2": 4.71, "asymmetry": 0.01, "Vzz_axis": "along c", "contact_hyperfine_field_T": null}, "Ru2": {"isomer_shift_mm_per_s": 0.1, "quadrupole_coupling_mm_per_s": 0.05, "Vzz_1e21_V_per_m2": 0.61, "asymmetry": 0.15, "Vzz_axis": "along c", "contact_hyperfine_field_T": null}}, "mean_isomer_shift_mm_per_s": 0.11}, "structure": {"cell": {"a": 2.903, "c": 16.363}, "sites": [["V", "1a", 0, 0, 0], ["V", "2g", 0, 0, 0.1921], ["V", "2g", 0, 0, 0.3878], ["Ru", "2h", 0.5, 0.5, 0.0951], ["Ru", "2h", 0.5, 0.5, 0.278], ["Pt", "1d", 0.5, 0.5, 0.5]], "relaxed_in": "r²SCAN", "starting_structure": "a calculated one from the Alexandria database"}, "ground_state": {"method": "r²SCAN", "program": "dft", "energy_above_hull_meV_per_atom": 77, "magnetic_order": "ferrimagnetic", "kind_of_order_is_decided_in_this_method": false}, "notes_on_the_results": {"notes": ["At Ru1 the calculation gives a contact hyperfine field of −3.6 T, counted as positive along the crystal's net spin moment.", "At Ru2 the calculation gives a contact hyperfine field of +0.6 T, counted as positive along the crystal's net spin moment.", "By Löwdin's projections, Ru1's d orbitals hold 7.35 electrons, and dxy + dx²−y² − (dxz + dyz)/2 − dz² is +0.04, with z along the axis of Vzz; Ru2's d orbitals hold 7.35 electrons, and dxy + dx²−y² − (dxz + dyz)/2 − dz² is −0.05, with z along the axis of Vzz. These counts move charge from anions to cations, so they compare only between sites with like neighbours, and to about 0.03 electron. A positive imbalance makes Vzz more positive, but uneven p orbitals, which aren't counted, often outweigh it.", "The remaining notes are on the crystal's structure and ground state.", "The magnetic order is undecided, since the runs disagree on how the lowest states rank.", "Against the structure on which the magnetic orders were first compared, the lowest one's relaxation shifts atoms by up to 0.13 Å."]}, "run_times": {"this_property": ["r²SCAN single point with electric field gradients, 2 runs (20 atoms, spin-polarised): 68 s (324 k-points) and 2.0 min (676 k-points) on 16 vCPUs (AMD EPYC).", "r²SCAN single point (20 atoms, 324 k-points, spin-polarised): 65 s on 16 vCPUs (AMD EPYC).", "Together these used 68 vCPU-minutes."]}}